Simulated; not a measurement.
{"material": "Ccce AuSn₄(010) on P-6m2 LiPd(0001)", "family": "joints between two conductors", "design": {"substrate": "LiPd", "film": "AuSn4", "fit": 1}, "method": "One abrupt interface between two stoichiometric slabs in vacuum, at 0 K, with the film strained to the substrate. Indices are on the axes of each space group's standard setting. Each crystal was relaxed beforehand in r²SCAN+rVV10 in VASP. The learned potential PET-MAD ranked its faces and endings, and with D3 chose the arrangement, and but for magnetic metals and some other magnets set the film's thinning and inner displacements and each slab's far face, which DFT holds as they are. r²SCAN+rVV10 in our DFT code (PAW, 480 eV, dipole correction) relaxed up to 6 Å on each side of the interface, and the same atoms of each slab alone, for up to three pairs of endings. The values are those of the pair with the highest work of separation less the cost of its two cuts, which is the potential's less what the bare slabs gain in DFT.", "check_against_measurements": {"summary": "The works were compared with published values for 30 pairs. The 6 pairs of solid elements, whose values rest on estimated surface energies, were 0.27 J/m² off (root mean square), but the 24 of a metal on a carbide, nitride or boride, mostly measured as liquid drops and then raised by 28% (the median by which the solid metals' calculated surface energies exceed their liquids' measured surface tensions), were 1.3 J/m² too high on average, and their differences hardly beat predicting none (1.15 against 1.26 J/m²). The work functions of 41 faces, nearly all of elements, were 0.31 eV off, and 0.11 eV too low on average. Works between other compounds, and the distance, are unchecked. About a fifth of the library was added after this comparison: most of its magnets, ordered alloys and semimetals, every crystal of over 24 atoms, and those with Pr, Nd or a noble gas.", "properties": {"work of separation": {"bar": "missed, with an error in a change of 1.18 J/m², against a bar of 0.45 and 1.44 for predicting no change", "least_change_taken_as_resolved": "1.45 J/m²"}, "contact potential": {"bar": "missed, with an error in a change of 0.41 eV, against a bar of 0.30 and 0.82 for predicting no change", "least_change_taken_as_resolved": "0.45 eV"}}}, "warnings": ["Nothing tests how far the two crystals would react in time, or whether this interface could be grown. Other faces, endings or oxygen contents can give very different values."], "caution": "Some of these results are doubtful; see the notes after them.", "substrate": {"formula": "LiPd", "space_group": "P-6m2", "lattice_lengths_A": [2.76, 2.76, 4.127], "face": "(0001)", "cells_in_the_ending": 1, "outer_planes_before_relaxing": "Pd, Li at 2.1 Å", "on_the_relaxed_bare_face": "each element's outermost atom lies at a depth of 0.0 Å for Pd and 2.0 Å for Li", "bare_work_function_eV": 5.26}, "film": {"formula": "AuSn4", "space_group": "Ccce", "lattice_lengths_A": [6.533, 11.803, 6.516], "face": "(010)", "cells_in_the_ending": 1, "outer_planes_before_relaxing": "Au, Sn₄ at 1.5 Å (the cut goes through a plane of Au₂, and leaves it partly filled, with Au)", "on_the_relaxed_bare_face": "each element's outermost atom lies at a depth of 0.0 Å for Au and 0.4 Å for Sn", "note": "The lattice lengths are the unstrained crystal's, and the bare levels the strained film's.", "bare_work_function_eV": 4.42}, "fit": "3 cells of AuSn₄(010) on 20 of LiPd(0001), with [101] along [1-100], in 132.0 Å² and 180 atoms; the film is strained by +3.6% and −0.3% in the plane and −1.9% along its normal", "values": {"work_of_separation_J_per_m2": 1.96, "shortest_distance_across_A": 2.6, "contact_potential_eV": -0.84}, "standard_errors": {}, "definitions": {"work_of_separation_J_per_m2": "The energy to part the interface into two relaxed slabs, with the film still strained.", "shortest_distance_across_A": "The shortest distance between an atom of the substrate and one of the film.", "contact_potential_eV": "The film's work function less the substrate's, on the bare faces that join."}, "search": ["the learned potential PET-MAD, with D3's dispersion, relaxed 32 placings of 2 pairs of endings, and has a work of separation of 2.27 J/m² for this one", "LiPd ends, before relaxing and in one cell of its face, in Pd, Li at 2.1 Å", "AuSn₄ ends, before relaxing and in one cell of its face, in Au, Sn₄ at 1.5 Å (the cut goes through a plane of Au₂, and leaves it partly filled, with Au)"], "other_endings": ["in the same DFT with LiPd ending in Li, Pd at 2.1 Å, which ranks 0.28 J/m² behind: contact potential +0.66 eV and work of separation 1.64 J/m², with a bare work function of 3.76 eV for LiPd and Au–Li nearest across (its joined cell's furthest atom, of Au, moved 1.26 Å; less sure, for a rearranged joined cell)"], "bonding": "shortest distance across 2.60 Å (Sn–Pd, the film's atom first); contacts within 1.17 times their covalent radii and 0.7 Å of both atoms' shortest: Sn–Pd 27.3 per nm² at 2.60–3.15 Å, Au–Pd 6.1 per nm² at 2.90–3.12 Å", "structure": {"cell_A": [[0.0, 9.562, 0.0], [-13.801, -4.781, 0.0], [0.0, 0.0, 34.56]], "symbols": "Li Pd Li Pd Li Pd Li Pd Li Pd Li Pd Li Pd Li Pd Li Pd Li Pd Li Pd Li Pd Li Pd Li Pd Li Pd Li Pd Li Pd Li Pd Li Pd Li Pd Li Pd Li Pd Li Pd Li Pd Li Pd Li Pd Li Pd Li Pd Li Pd Li Pd Li Pd Li Pd Li Pd Li Pd Li Pd Li Pd Li Pd Li Pd Li Pd Li Pd Li Pd Li Pd Li Pd Li Pd Li Pd Li Pd Li Pd Li Pd Li Pd Li Pd Li Pd Li Pd Li Pd Li Pd Li Pd Li Pd Li Pd Li Pd Li Pd Li Pd Au Sn Sn Sn Sn Sn Sn Sn Sn Au Au Sn Sn Sn Sn Sn Sn Sn Sn Au Au Sn Sn Sn Sn Sn Sn Sn Sn Au Au Sn Sn Sn Sn Sn Sn Sn Sn Au Au Sn Sn Sn Sn Sn Sn Sn Sn Au Au Sn Sn Sn Sn Sn Sn Sn Sn Au", "substrate_atoms": 120, "positions_from_the_learned_potential_A": [[-12.42, -2.4, 6.55], [-12.42, -0.8, 8.46], [-12.42, -2.39, 10.51], [-12.42, -0.79, 12.58], [-12.44, -2.39, 14.64], [-12.38, -0.79, 16.9], [-9.66, -2.4, 6.55], [-9.66, -0.8, 8.46], [-9.66, -2.39, 10.51], [-9.66, -0.78, 12.55], [-9.68, -2.37, 14.53], [-9.61, -0.81, 16.77], [-11.04, -0.01, 6.55], [-11.04, 1.59, 8.46], [-11.04, -0.0, 10.51], [-11.03, 1.58, 12.54], [-11.05, -0.04, 14.67], [-11.01, 1.62, 16.74], [-12.42, 2.38, 6.55], [-12.42, 3.98, 8.46], [-12.42, 2.39, 10.51], [-12.42, 3.97, 12.51], [-12.4, 2.32, 14.53], [-12.4, 3.92, 16.41], [-6.9, 7.16, 6.55], [-6.9, -0.8, 8.46], [-6.9, 7.17, 10.51], [-6.9, -0.78, 12.53], [-6.87, 7.17, 14.45], [-6.8, -0.78, 16.39], [-8.28, -0.01, 6.55], [-8.28, 1.59, 8.46], [-8.28, -0.0, 10.51], [-8.27, 1.6, 12.56], [-8.31, 0.0, 14.6], [-8.28, 1.56, 17.0], [-9.66, 2.38, 6.55], [-9.66, 3.98, 8.46], [-9.66, 2.39, 10.51], [-9.65, 3.98, 12.52], [-9.68, 2.36, 14.58], [-9.62, 4.03, 16.38], [-11.04, 4.77, 6.55], [-11.04, -3.19, 8.46], [-11.04, 4.78, 10.51], [-11.04, -3.18, 12.52], [-11.05, 4.8, 14.45], [-11.03, -3.25, 16.57], [-5.52, -0.01, 6.55], [-5.52, 1.59, 8.46], [-5.52, -0.0, 10.51], [-5.52, 1.61, 12.54], [-5.46, 0.06, 14.47], [-5.49, 1.6, 16.62], [-6.9, 2.38, 6.55], [-6.9, 3.98, 8.46], [-6.9, 2.39, 10.51], [-6.9, 3.98, 12.53], [-6.97, 2.39, 14.68], [-6.94, 4.02, 16.74], [-8.28, 4.77, 6.55], [-8.28, 6.37, 8.46], [-8.28, 4.78, 10.51], [-8.28, 6.39, 12.5], [-8.23, 4.81, 14.48], [-8.27, 6.43, 16.45], [-2.76, -0.01, 6.55], [-2.76, 1.59, 8.46], [-2.76, -0.0, 10.51], [-2.75, 1.6, 12.53], [-2.74, 0.03, 14.54], [-2.68, 1.65, 16.58], [-4.14, 2.38, 6.55], [-4.14, 3.98, 8.46], [-4.14, 2.39, 10.51], [-4.13, 3.99, 12.54], [-4.1, 2.4, 14.55], [-4.2, 3.97, 16.6], [-5.52, 4.77, 6.55], [-5.52, 6.37, 8.46], [-5.52, 4.78, 10.51], [-5.51, 6.37, 12.51], [-5.55, 4.74, 14.56], [-5.57, 6.36, 16.59], [-13.8, 4.77, 6.55], [-0.0, 1.59, 8.46], [-13.8, 4.78, 10.51], [-13.79, -3.18, 12.54], [-0.0, 9.56, 14.52], [-13.76, -3.22, 16.73], [-1.38, 2.38, 6.55], [-1.38, 3.98, 8.46], [-1.38, 2.39, 10.51], [-1.38, 3.99, 12.56], [-1.34, 2.39, 14.55], [-1.36, 4.0, 16.63], [-2.76, 4.77, 6.55], [-2.76, 6.37, 8.46], [-2.76, 4.78, 10.51], [-2.76, 6.37, 12.55], [-2.78, 4.8, 14.61], [-2.82, 6.38, 16.81], [-4.14, 7.16, 6.55], [-4.14, -0.8, 8.46], [-4.14, 7.17, 10.51], [-4.13, -0.8, 12.52], [-4.17, 7.16, 14.58], [-4.09, -0.75, 16.57], [-13.8, -0.01, 6.55], [-0.0, 6.37, 8.46], [-13.8, -0.0, 10.51], [-0.0, 6.37, 12.54], [-13.78, -0.01, 14.6], [-0.04, 6.39, 16.61], [-1.38, 7.16, 6.55], [-1.38, 8.76, 8.46], [-1.38, 7.17, 10.51], [-1.38, 8.76, 12.52], [-1.42, 7.2, 14.59], [-1.36, 8.82, 16.61], [-10.19, 5.41, 28.01], [-10.19, 2.75, 27.63], [-10.19, -1.5, 27.63], [-12.16, 0.63, 27.68], [-8.21, 0.63, 27.67], [-10.19, 3.87, 24.84], [-10.18, -2.59, 24.84], [-11.7, 0.65, 24.77], [-8.66, 0.64, 24.77], [-7.88, -1.75, 23.28], [-12.48, -1.75, 23.33], [-13.3, 0.63, 21.83], [-7.12, 0.7, 21.65], [-10.16, 2.26, 21.79], [-10.19, -0.94, 21.85], [-12.59, 1.17, 18.91], [-7.61, -0.8, 18.83], [-9.8, 3.17, 18.82], [-10.79, -2.06, 18.92], [-9.94, 0.53, 19.44], [-5.59, 0.63, 28.01], [-5.59, 7.53, 27.63], [-5.59, 3.28, 27.63], [-7.56, 5.41, 27.68], [-3.61, 5.41, 27.67], [-5.59, -0.91, 24.84], [-5.58, 2.2, 24.84], [-7.1, 5.43, 24.77], [-4.06, 5.42, 24.77], [-3.28, 3.03, 23.28], [-7.88, 3.03, 23.33], [-8.72, 5.43, 21.89], [-2.5, 5.44, 21.75], [-5.55, 7.0, 21.76], [-5.59, 3.87, 21.79], [-8.16, 5.68, 18.96], [-2.86, 4.5, 18.84], [-4.69, 7.51, 18.85], [-6.61, 2.34, 18.96], [-5.54, 4.87, 19.16], [-0.98, 5.41, 28.01], [-0.99, 2.75, 27.63], [-0.98, 8.06, 27.63], [-2.96, 0.63, 27.68], [-12.82, -4.15, 27.67], [-0.99, 3.87, 24.84], [-0.98, 6.98, 24.84], [-2.5, 0.65, 24.77], [-13.27, -4.14, 24.77], [-12.48, 3.03, 23.28], [-3.28, 7.81, 23.33], [-4.11, 0.65, 21.84], [-11.72, 5.43, 21.81], [-0.98, 2.21, 21.76], [-1.02, 8.61, 21.76], [-3.9, 0.91, 18.8], [-12.33, 4.86, 18.84], [-0.18, 3.13, 18.94], [-1.47, 7.38, 18.9], [-1.21, 0.56, 19.26]], "relaxed_positions_A": [[-12.42, -2.4, 6.55], [-12.42, -0.8, 8.46], [-12.42, -2.39, 10.51], [-12.42, -0.81, 12.59], [-12.41, -2.4, 14.75], [-12.4, -0.8, 16.97], [-9.66, -2.4, 6.55], [-9.66, -0.8, 8.46], [-9.66, -2.39, 10.51], [-9.67, -0.8, 12.56], [-9.67, -2.35, 14.64], [-9.58, -0.77, 16.84], [-11.04, -0.01, 6.55], [-11.04, 1.59, 8.46], [-11.04, -0.0, 10.51], [-11.04, 1.57, 12.56], [-11.04, -0.02, 14.71], [-11.02, 1.57, 16.75], [-12.42, 2.38, 6.55], [-12.42, 3.98, 8.46], [-12.42, 2.39, 10.51], [-12.41, 3.97, 12.54], [-12.41, 2.34, 14.6], [-12.42, 3.93, 16.59], [-6.9, 7.16, 6.55], [-6.9, -0.8, 8.46], [-6.9, 7.17, 10.51], [-6.9, -0.8, 12.53], [-6.89, 7.18, 14.55], [-6.83, -0.73, 16.44], [-8.28, -0.01, 6.55], [-8.28, 1.59, 8.46], [-8.28, -0.0, 10.51], [-8.28, 1.59, 12.53], [-8.31, 0.02, 14.58], [-8.28, 1.59, 16.69], [-9.66, 2.38, 6.55], [-9.66, 3.98, 8.46], [-9.66, 2.39, 10.51], [-9.66, 3.98, 12.54], [-9.68, 2.41, 14.61], [-9.66, 3.99, 16.64], [-11.04, 4.77, 6.55], [-11.04, -3.19, 8.46], [-11.04, 4.78, 10.51], [-11.04, -3.19, 12.57], [-11.04, 4.8, 14.61], [-10.99, -3.22, 16.79], [-5.52, -0.01, 6.55], [-5.52, 1.59, 8.46], [-5.52, -0.0, 10.51], [-5.51, 1.6, 12.52], [-5.45, 0.03, 14.49], [-5.46, 1.59, 16.56], [-6.9, 2.38, 6.55], [-6.9, 3.98, 8.46], [-6.9, 2.39, 10.51], [-6.9, 3.98, 12.53], [-6.92, 2.37, 14.6], [-6.92, 3.99, 16.68], [-8.28, 4.77, 6.55], [-8.28, 6.37, 8.46], [-8.28, 4.78, 10.51], [-8.29, 6.37, 12.54], [-8.28, 4.76, 14.57], [-8.28, 6.39, 16.56], [-2.76, -0.01, 6.55], [-2.76, 1.59, 8.46], [-2.76, -0.0, 10.51], [-2.75, 1.59, 12.53], [-2.75, 0.03, 14.6], [-2.7, 1.62, 16.68], [-4.14, 2.38, 6.55], [-4.14, 3.98, 8.46], [-4.14, 2.39, 10.51], [-4.13, 3.99, 12.54], [-4.07, 2.41, 14.57], [-4.18, 3.98, 16.62], [-5.52, 4.77, 6.55], [-5.52, 6.37, 8.46], [-5.52, 4.78, 10.51], [-5.52, 6.37, 12.54], [-5.55, 4.77, 14.59], [-5.57, 6.37, 16.73], [-13.8, 4.77, 6.55], [-0.0, 1.59, 8.46], [-13.8, 4.78, 10.51], [-13.79, -3.19, 12.56], [0.02, 9.55, 14.59], [-13.78, -3.24, 16.77], [-1.38, 2.38, 6.55], [-1.38, 3.98, 8.46], [-1.38, 2.39, 10.51], [-1.37, 3.98, 12.57], [-1.33, 2.39, 14.61], [-1.38, 3.97, 16.68], [-2.76, 4.77, 6.55], [-2.76, 6.37, 8.46], [-2.76, 4.78, 10.51], [-2.76, 6.37, 12.56], [-2.75, 4.8, 14.64], [-2.8, 6.36, 16.86], [-4.14, 7.16, 6.55], [-4.14, -0.8, 8.46], [-4.14, 7.17, 10.51], [-4.13, -0.81, 12.53], [-4.17, 7.15, 14.65], [-4.12, -0.78, 16.63], [-13.8, -0.01, 6.55], [-0.0, 6.37, 8.46], [-13.8, -0.0, 10.51], [-0.0, 6.36, 12.56], [-13.77, -0.01, 14.65], [-0.03, 6.38, 16.65], [-1.38, 7.16, 6.55], [-1.38, 8.76, 8.46], [-1.38, 7.17, 10.51], [-1.37, 8.76, 12.54], [-1.41, 7.18, 14.62], [-1.38, 8.78, 16.64], [-10.25, 5.55, 28.16], [-10.25, 2.89, 27.78], [-10.25, -1.35, 27.79], [-12.22, 0.77, 27.83], [-8.28, 0.77, 27.82], [-10.26, 4.01, 24.99], [-10.24, -2.44, 24.99], [-11.76, 0.79, 24.93], [-8.73, 0.78, 24.92], [-7.95, -1.61, 23.44], [-12.55, -1.6, 23.48], [-13.28, 0.76, 21.98], [-7.2, 0.82, 21.89], [-10.24, 2.33, 21.99], [-10.23, -0.74, 21.91], [-12.59, 1.08, 18.99], [-7.5, -1.73, 18.74], [-10.26, 2.86, 19.06], [-10.78, -1.69, 19.06], [-8.81, 0.52, 19.51], [-5.65, 0.77, 28.16], [-5.65, 7.67, 27.78], [-5.65, 3.43, 27.79], [-7.62, 5.55, 27.83], [-3.68, 5.55, 27.82], [-5.66, -0.77, 24.99], [-5.64, 2.34, 24.99], [-7.16, 5.58, 24.93], [-4.13, 5.56, 24.92], [-3.35, 3.18, 23.44], [-7.95, 3.18, 23.48], [-8.72, 5.56, 21.96], [-2.53, 5.6, 21.89], [-5.63, 7.14, 21.91], [-5.64, 4.08, 21.89], [-8.36, 5.05, 18.93], [-2.91, 4.48, 18.93], [-4.5, 7.36, 19.01], [-6.71, 2.15, 18.82], [-5.61, 4.64, 19.18], [-1.05, 5.55, 28.16], [-1.05, 2.89, 27.78], [-1.05, 8.21, 27.79], [-3.02, 0.77, 27.83], [-12.88, -4.01, 27.82], [-1.06, 4.01, 24.99], [-1.04, 7.12, 24.99], [-2.56, 0.79, 24.93], [-13.33, -4.0, 24.92], [-12.55, 3.18, 23.44], [-3.35, 7.96, 23.48], [-4.12, 0.78, 21.97], [-11.77, 5.57, 21.96], [-1.02, 2.29, 21.91], [-1.07, 8.77, 21.86], [-4.0, 0.78, 18.87], [-12.28, 5.17, 18.93], [-0.25, 3.14, 19.04], [-1.37, 7.34, 18.97], [-1.28, 0.54, 19.23]], "largest_force_eV_per_A": 0.06}, "notes_on_the_results": {"warnings": ["The joined cell has rearranged, moving an atom of Au in AuSn₄ by 2.3 Å, and another search could end elsewhere."]}, "run_times": ["structure search with the learned potential PET-MAD and D3 (180 atoms): 311 s on 16 vCPUs (AMD EPYC).", "r²SCAN+rVV10 relaxation of a slab in our DFT code, 5 runs (60 to 180 atoms): 105 to 1,083 s each on 16 vCPUs (AMD EPYC, Intel Xeon).", "r²SCAN+rVV10 single point of a slab in our DFT code, 5 runs (60 to 180 atoms): 93 to 411 s each on 16 vCPUs (AMD EPYC, Intel Xeon)."]}